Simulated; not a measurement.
{"formula": "CdTcF6", "space_group": "R-3", "property": "magnetic ordering temperature, exchange couplings and magnons", "method": {"name": "r²SCAN fit to collinear orders' energies, with a classical Monte Carlo", "program": "The DFT code and UppASD 6.0.2", "known_error": "On insulators in our tests, it came within a quarter of the measured ordering temperature for 8 of 17, and was mostly too high."}, "notes": ["These values belong to the calculated collinear order, which may well not be the real one, and another order would have others.", "The couplings are from the energies of collinear orders, with the relaxed crystal held. 18 runs were made, in cells of up to 32 atoms. The k-meshes have 24 to 49 points.", "The model leaves out anisotropy, which can hold a collinear order against a small gain.", "The Curie–Weiss temperature is much rougher than an ordering temperature, and can have the wrong sign where couplings compete.", "A coupling's neighbours are the number of such pairs that an atom of its first site has, on average.", "With the same couplings, quantum spins S would have mean-field and Curie–Weiss temperatures (S + 1)/S times as large as these classical ones.", "The remaining notes are on the crystal's structure and ground state.", "r²SCAN can choose the wrong magnetic order, or give one to a crystal that really has none."], "caution": "Some of these results are doubtful; see the notes after them.", "structure": {"cell": {"a": 5.211, "c": 14.716}, "sites": [["Cd", "3a", 0, 0, 0], ["Tc", "3b", 0, 0, 0.5], ["F", "18f", 0.0077, 0.306, 0.5772]], "relaxed_in": "r²SCAN", "starting_structure": "a calculated one from the Alexandria database"}, "values": {"curie_temperature_K": null, "mean_field_temperature_K": null, "curie_weiss_temperature_K": -1.2, "model_keeps_the_order": false, "magnon_bandwidth_meV": null, "mean_spins_with_what_they_induce_μB": {"Tc": 3.0}, "chief_couplings": [{"pair": "Tc–Tc", "distance_Å": 5.21, "neighbours": 6, "J_meV": -0.07}, {"pair": "Tc–Tc", "distance_Å": 5.75, "neighbours": 6, "J_meV": 0.03}, {"pair": "Tc–Tc", "distance_Å": 7.76, "neighbours": 6, "J_meV": 0.0}, {"pair": "Tc–Tc", "distance_Å": 9.03, "neighbours": 6, "J_meV": 0.0}, {"pair": "Tc–Tc", "distance_Å": 9.35, "neighbours": 6, "J_meV": 0.0}]}, "ground_state": {"method": "r²SCAN", "program": "dft", "energy_above_hull_meV_per_atom": 0, "magnetic_order": "ferromagnetic", "kind_of_order_is_decided_in_this_method": false}, "notes_on_the_results": {"notes": ["They are fitted to E = −Σ J e·e over pairs of unit vectors, so a positive J favours parallel spins. There are 6 couplings, out to 9.3 Å, which take in those of longer bonds. Of the couplings, 1 is too small to tell from none, and taken as none. The fit misses the energies by 0.00 meV per spin, where those energies span 0.39 meV per spin. One of the orders lies 0.27 meV per spin below the calculated order.", "All of one atom's couplings add up to: Tc −0.31 meV.", "Cooled in UppASD, the model ends in a spiral with a period of about 8.2 Å, 0.27 meV per spin below this order. In that state the Tc–Tc pairs at 5.21 Å that are parallel in this order have a mean cosine of −0.44, and the Tc–Tc pairs at 5.75 Å that are parallel in this order have a mean cosine of +0.21.", "In a classical Monte Carlo (UppASD) the cooled state orders at 0.32 K, against 0.90 K in mean field. Since that state isn't the collinear order that was calculated, neither of its temperatures is given as a value.", "The remaining notes are on the crystal's structure and ground state.", "The magnetic order is undecided, since the lowest states are too close to rank with confidence.", "The gap depends on the order: in r²SCAN and on the same k-points, another state, with opposed spins and no net moment, has a gap that is 0.12 eV wider.", "Without a U, the gap in r²SCAN of a compound with moments on an open d shell can be several times too narrow."]}, "run_times": {"this_property": ["r²SCAN single point, 2 runs (16 atoms, 49 k-points, spin-polarised): 12 to 18 s each on 4 vCPUs (Intel Xeon).", "r²SCAN single point, 16 runs (spin-polarised): from 5 s (16 atoms, 48 k-points) to 28 s (32 atoms, 24 k-points) on 16 vCPUs, summing to 3.2 min.", "UppASD, classical Heisenberg Monte Carlo temperature scan with the model's ground state (1 spin and 15 couplings per cell, supercells of some thousands of spins): 37 s on 16 vCPUs (AMD EPYC).", "Together these used 63 vCPU-minutes."]}}